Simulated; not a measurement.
{"formula": "Rb2BaHgCl6", "space_group": "P2_1/c", "property": "relaxed structure and formation energy", "method": {"name": "r²SCAN+rVV10", "program": "dft"}, "notes": ["A learned potential took the relaxation's first steps, and DFT finished it. No distortion of lower symmetry was looked for, except any that an order of spins or orbitals brings, so the crystal may be unstable against one.", "The values with spin–orbit coupling rest on a further run, with no atom moved. All the others leave it out.", "The hull is built from a list of measured and predicted phases of these elements, in the same method. Most of those were relaxed by a learned potential and then loosely by DFT, which in a few left the potential's cell as it was.", "A label such as Cl1 counts that element's sites, in the structure's order.", "The formation energy is relative to bcc Rb, bcc Ba, solid Hg and Cl₂ molecules.", "Our list of phases has no other structure of this formula, so none was compared.", "The gap of a halide in r²SCAN+rVV10 is typically 25 to 35% too narrow, by our tests."], "structure": {"cell": {"a": 7.419, "b": 7.971, "c": 12.985, "beta": 123.65}, "sites": [["Rb", "4e", 0.2826, 0.0805, 0.7531], ["Ba", "2a", 0, 0, 0], ["Hg", "2d", 0.5, 0, 0.5], ["Cl", "4e", 0.1608, 0.0302, 0.2688], ["Cl", "4e", 0.2566, 0.68, 0.0525], ["Cl", "4e", 0.3849, 0.2084, 0.0569]], "relaxed_in": "r²SCAN+rVV10", "before_relaxation": {"source": "a calculated one from the Alexandria database", "space_group": "P2_1/c", "cell": {"a": 7.704, "b": 8.051, "c": 13.344, "beta": 124.18}, "sites": [["Rb", "4e", 0.276, 0.0671, 0.7524], ["Ba", "2a", 0, 0, 0], ["Hg", "2d", 0.5, 0, 0.5], ["Cl", "4e", 0.1631, 0.0338, 0.2678], ["Cl", "4e", 0.2677, 0.6884, 0.0517], ["Cl", "4e", 0.3732, 0.215, 0.0575]]}}, "values": {"formation_energy_eV_per_atom": -2.038, "energy_above_hull_meV_per_atom": 69, "cohesive_energy_eV_per_atom": 3.29, "band_gap_eV": 3.47, "gap_is_direct": false, "least_direct_gap_eV": 3.68, "density_g_per_cm3": 3.75, "volume_Å3_per_atom": 31.96, "magnetic_order": "none", "formation_energy_with_spin_orbit_eV_per_atom": -2.034, "band_gap_with_spin_orbit_eV": 3.41, "least_direct_gap_with_spin_orbit_eV": 3.65, "dimensions_of_bonding": 3, "is_polar": false, "nearest_neighbours_Å": {"Hg–Cl": 2.65, "Ba–Cl": 3.01, "Rb–Cl": 3.25}, "neighbours": {"Rb": "8 Cl at 3.25 to 3.85 Å [1 more Cl at 4.38 Å]", "Ba": "6 Cl (2 at 3.01, 2 at 3.02 and 2 at 3.03 Å) [BaCl₆ octahedron]", "Hg": "6 Cl (2 at 2.65, 2 at 2.67 and 2 at 2.72 Å) [HgCl₆ octahedron]", "Cl1": "1 Hg at 2.65 Å, 1 Ba at 3.01 Å and 2 Rb at 3.26 and 3.27 Å", "Cl2": "1 Hg at 2.67 Å, 1 Ba at 3.03 Å and 3 Rb (1 at 3.25, 1 at 3.48 and 1 at 3.85 Å)", "Cl3": "1 Hg at 2.72 Å, 1 Ba at 3.02 Å and 3 Rb (1 at 3.28, 1 at 3.47 and 1 at 3.72 Å)"}, "lowest_mixture_of_other_formulas": [{"formula": "Rb4HgCl6", "space_group": "R-3c", "share_of_atoms": 0.367, "formation_energy_eV_per_atom": -1.927, "structure_is_by_analogy": true}, {"formula": "RbHgCl3", "space_group": "Pnma", "share_of_atoms": 0.333, "formation_energy_eV_per_atom": -1.474, "structure_is_by_analogy": true}, {"formula": "BaCl2", "space_group": "Pnma", "share_of_atoms": 0.3, "formation_energy_eV_per_atom": -3.03, "structure_is_from": "the Materials Project"}], "energy_above_that_mixture_meV_per_atom": 69}, "notes_on_the_results": {"notes": ["Through its 6 Cl, Ba shares corners with 6 Hg. Through its 6 Cl, Hg shares corners with 6 Ba. That count leaves out Rb.", "No moments survive from a start with parallel spins.", "The band gap is indirect, from the zone-boundary point k = (0.5, 0, 0) to Γ. The least direct gap lies at Γ. Here k is in the reciprocal axes of the conventional cell."], "on_the_method": {"known_error": "On compounds with a large volume per atom in our tests, it missed measured formation enthalpies by 0.06 eV per atom and volumes by 1.7% on average. Its competing phases and elements may have used any of our builds. Put on one zero, their energies agreed within 0.13 meV per atom in nine of ten, but about one magnetic run in fifty ended in another state."}}, "run_times": {"relaxation_and_ground_state": ["The learned potential PET-MAD, first guess at the structure, which DFT may not use (20 atoms): 14 s on 4 vCPUs (AMD EPYC).", "r²SCAN+rVV10 single point, 2 runs (20 atoms): 11 s (18 k-points, spin-polarised) and 13 s (72 k-points) on 16 vCPUs (Intel Xeon).", "r²SCAN+rVV10 single point (20 atoms, 12 k-points): 96 s on 4 vCPUs (Intel Xeon).", "r²SCAN+rVV10 relaxation (20 atoms, 18 k-points, 5 steps): 20 s on 16 vCPUs (Intel Xeon).", "r²SCAN+rVV10 single point with band energies, 3 runs (20 atoms, 18 k-points): from 6 s (bands at 8 k-points) to 29 s (bands at 73 k-points) on 16 vCPUs (Intel Xeon), summing to 61 s.", "r²SCAN+rVV10+SOC single point with band energies (20 atoms, 12 k-points, bands at 11 k-points): 26 s on 16 vCPUs (Intel Xeon).", "Together these used 42 vCPU-minutes."]}}